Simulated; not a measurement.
{"step": "Cu(acac)2* → Cu(acac)* + acac*", "abbreviations": {"acac": "acetylacetonate, C5H7O2"}, "face": "Cu(111)", "about": "Part of a network of reactions for the thermal atomic layer deposition of Cu on itself. The slab was cut from the crystal at rev-vdW-DF2's lattice (a = 3.608 Å), and is 6.2 Å thick, with its lowest 50% of atoms held. In rev-vdW-DF2's tests of this slab with Cl, CO and an adatom, a finer k-mesh than the energies' moved an energy of adsorption by up to 0.02 eV (1.4%), a wider cell (where the site was the same) by 0.03 eV (2.2%), and more held layers by 0.04 eV (3.0%), where the percentages are of those energies' mean size.", "method": "Plane-wave PAW DFT in our DFT code. rev-vdW-DF2 made the structures and vibrations, from starts that learned potentials proposed, and r²SCAN+rVV10, optB88-vdW and RPBE are single points on those structures. optB88-vdW is close kin to rev-vdW-DF2, so their agreement shows little, and RPBE has no dispersion, so it binds large fragments too weakly. A star marks what is adsorbed. Each fragment is alone in its cell on a clean face, where a film that grows is crowded and rough. Energies are electronic, with no zero-point energy unless they say so. The slab is Cu100, with its lowest 50 atoms held, in a cell of 1.41 nm² by 25 Å, with a dipole correction. Its k-mesh is 2×2 shifted for structures and 3×3 shifted for energies, which are extrapolated from a Gaussian smearing of 0.2 eV. Each energy had a search for lower electronic states. rev-vdW-DF2's also tested for a magnet, and the other methods have spin only where it found one. Wavenumbers are with the slab held still, so by the reduced mass the stretch of a bond to one of its atoms is too low, by up to about half where that atom is much the lighter. Reactants and products are each at their lowest found, and apart, from runs that aren't among those timed here. For a metal complex that any cycle doses, a whole silane, H2, O2, O3 and N2O, that is only among the forms in which it lands from the gas. Free molecules and solids were relaxed in rev-vdW-DF2 too, in cells and meshes of their own, and each method has one cutoff for them and the slab. Atoms count as bonded within 1.22 times the sum of their covalent radii plus 0.1 Å, and hollows of different stacking aren't told apart.", "search": "The learned potential PET-MAD began 32 scans, and refined the lowest, which it also tried at 24 other places. Another learned potential climbed from 32 copies of the lowest tops. DFT tried 4 of the lowest paths, and a lower one may exist. Moves between sites and conformers are taken to be faster than the step. One calculator jumped between all these structures, which is the likely cause of any warning on its trajectory's energy.", "known_errors": ["Against 15 barriers of small molecules on Ru, Rh, Ir and NiAl, derived from measurements (three are those of functionals that match molecular beams, one of them RPBE), the mean absolute error was 0.41 eV (46% of the mean size) in rev-vdW-DF2, 0.50 (55%) in r²SCAN+rVV10, 0.35 (39%) in optB88-vdW and 0.16 (18%) in RPBE. On average rev-vdW-DF2 put the 7 from the gas 0.56 eV (77%) too low, the 5 splittings on the surface 0.29 eV (31%) too low and the 3 recombinations 0.28 eV (22%) too high. In rev-vdW-DF2, 29 differences between them of over 0.2 eV (0.87 on average) were 58% off, and 86% had the right sign. So rev-vdW-DF2 missed our pass mark (0.2 eV and 25%, with differences under 50% off and 85% right in sign). RPBE met it. Trends between faces are barely tested. No measured case had a halogen, a precursor or a large ligand, or was on Mo or a silicide.", "In all 26 whole reactions that were checked against tabulated enthalpies (of metal halides, carbonyls and RuO₄), all four methods put the way from the gaseous precursor to the film too far uphill, by a mean 1.6 to 1.9 eV a molecule (47% to 57% of the mean size). Their spread doesn't show this error, and how it's shared among the steps is unknown.", "A random 162 steps were searched again on PET-MAD alone, about three times as hard and from another seed. In rev-vdW-DF2 its top was over 0.1 eV lower (about 14% of a typical barrier) in 24, and that much higher in 11. Only 10 of the lower ones were converged saddles that lead to the products, and those were at most 0.5 eV lower.", "As a test of the program alone, VASP made r²SCAN+rVV10 single points on the same structures for 1099 steps of smaller fragments without spin. Its barriers differed from our DFT code's by a mean 0.004 eV (0.6% of their mean size), and by at most 0.03."], "outcome": "The top is a saddle that was converged on DFT's forces, with a negative curvature along its mode. DFT relaxations from its two sides gave the structures before and after it. Those could stop at 0.05 eV/Å, so either may be a shelf and no true minimum.", "top_above_the_reactants_eV": {"rev-vdW-DF2": 0.1, "r²SCAN+rVV10": 0.1, "optB88-vdW": 0.11, "RPBE": -0.19, "range": "0.30 eV, 240% of their mean size (0.01 eV without RPBE)"}, "top_above_the_free_molecule_eV": {"rev-vdW-DF2": -1.44, "r²SCAN+rVV10": -1.91, "optB88-vdW": -1.69, "RPBE": 0.75, "range": "2.66 eV, 184% of their mean size (0.47 eV without RPBE)", "signs": "differ, but only by RPBE's"}, "reaction_energy_eV": {"rev-vdW-DF2": -0.04, "r²SCAN+rVV10": -0.05, "optB88-vdW": 0.02, "RPBE": -0.54, "range": "0.56 eV, 345% of their mean size (0.07 eV without RPBE)", "signs": "too near zero to tell"}, "rates": {"about": "By transition-state theory, at kT/h over the highest in free energy of the top and the two sides, with no tunnelling, diffusion or count of equivalent paths. Where two fragments meet, a constant is per site, and is to be multiplied by both coverages. The adsorbate's atoms vibrate harmonically on a rigid slab, with imaginary modes and those under 50 cm⁻¹ raised to that, which understates the entropy of what is loosely bound.", "°C": [200, 300, 400], "forward": {"rev-vdW-DF2_zero_point_change_to_the_top_eV": 0.02, "rev-vdW-DF2_prefactor_over_the_top_at_300_°C_per_s": "4.4e+12", "log10_rate_constant_per_s": {"rev-vdW-DF2": [11.4, 11.6, 11.7], "r²SCAN+rVV10": [11.4, 11.7, 11.8], "optB88-vdW": [11.3, 11.5, 11.7], "RPBE": [13.0, 13.1, 13.1], "range": [1.7, 1.6, 1.4], "range_without_RPBE": [0.1, 0.2, 0.1]}}, "backward": {"rev-vdW-DF2_zero_point_change_to_the_top_eV": -0.01, "rev-vdW-DF2_prefactor_over_the_top_at_300_°C_per_s": "2.0e+12", "log10_rate_constant_per_s": {"rev-vdW-DF2": [10.9, 11.1, 11.3], "r²SCAN+rVV10": [10.8, 11.1, 11.3], "optB88-vdW": [11.4, 11.6, 11.7], "RPBE": [7.2, 8.2, 9.0], "range": [4.2, 3.4, 2.7], "range_without_RPBE": [0.6, 0.5, 0.4]}}, "from_the_gas": {"about": "Of an ideal gas that is trapped at every collision, and then either leaves or takes this step, on 15 sites a nm².", "collisions_per_site_and_s_at_10_Pa": [5000.0, 4500.0, 4200.0], "log10_chance_per_collision": {"rev-vdW-DF2": [0.0, 0.0, 0.0], "r²SCAN+rVV10": [0.0, 0.0, 0.0], "optB88-vdW": [0.0, 0.0, 0.0], "RPBE": [-15.1, -13.2, -11.8], "range": [15.1, 13.2, 11.8], "range_without_RPBE": [0.0, 0.0, 0.0]}}}, "in_rev-vdW-DF2": {"apart": {"Cu(acac)2*": "Cu to 3 Cu; O to 2 Cu; C to 1 Cu", "Cu(acac)*": "Cu to 3 Cu; O to 1 Cu", "acac*": "O to 2 Cu (×2)"}, "along_the_path": {"before": {"eV_against_the_top_on_the_structures_mesh": -0.1, "parting_Cu1–O7_Å": 2.05, "bonded": "Cu to 3 Cu; O to 3 Cu"}, "top": {"eV_against_the_top_on_the_structures_mesh": 0.0, "parting_Cu1–O7_Å": 2.41, "bonded": "Cu to 3 Cu; O to 2 Cu; O to 1 Cu"}, "after": {"eV_against_the_top_on_the_structures_mesh": -0.21, "parting_Cu1–O7_Å": 3.95, "bonded": "Cu to 3 Cu; O to 1 Cu (×2); O to 3 Cu"}}, "at_the_top": {"bonds_to_the_slab_Å": {"Cu1–Cu(s)": [2.4, 2.41, 2.48], "O15–Cu(s)": [2.06, 2.15], "O21–Cu(s)": [2.18]}, "own_bonds_Å": {"C2–C6": 1.5, "C6–O7": 1.28, "C6–C8": 1.42, "C8–C10": 1.39, "C10–C11": 1.5, "C10–O15": 1.31, "C16–C20": 1.5, "Cu1–O21": 2.08, "C20–O21": 1.29, "C20–C22": 1.4, "C22–C24": 1.42, "C24–C25": 1.51, "Cu1–O29": 1.94, "C24–O29": 1.27}, "bader_charge_e": -0.84, "bader_charges_e": {"Cu1": 0.54, "C2": 0.0, "C6": 0.78, "O7": -1.15, "C8": -0.04, "C10": 0.69, "C11": 0.01, "O15": -1.16, "C16": 0.0, "C20": 0.73, "O21": -1.14, "C22": -0.07, "C24": 0.8, "C25": 0.01, "O29": -1.13}, "work_function_eV": {"clean": 5.04, "with_it": 3.95}, "d_band_centre_of_the_bonded_atoms_when_clean_eV": -2.45, "largest_move_of_a_slab_atom_Å": 0.18, "wavenumbers_cm-1": "49i 28 40 45 49 65 71 76 80 81 95 111 118 120 133 145 146 148 152 180 185 190 236 250 269 373 407 412 417 501 529 542 551 625 629 641 653 774 779 915 917 924 927 996 999 1001 1002 1007 1009 1012 1017 1168 1194 1237 1240 1322 1334 1336 1342 1346 1374 1409 1410 1413 1416 1420 1420 1424 1435 1478 1500 1530 1541 2887 2906 2943 2951 2971 2980 2998 3009 3033 3039 3040 3046 3098 3100", "structure_Å": "Cu1 0.00 0.00 1.83; C2 0.60 -2.85 3.97; H3 0.90 -3.43 4.85; H4 -0.12 -3.42 3.36; H5 0.07 -1.94 4.30; C6 1.77 -2.47 3.10; O7 1.50 -1.87 2.00; C8 3.08 -2.77 3.54; H9 3.19 -3.19 4.54; C10 4.24 -2.54 2.81; C11 5.60 -2.77 3.40; H12 6.15 -1.82 3.40; H13 6.17 -3.46 2.75; H14 5.55 -3.17 4.42; O15 4.22 -2.15 1.56; C16 -3.84 -1.29 3.43; H17 -3.80 -2.36 3.16; H18 -4.48 -0.80 2.68; H19 -4.28 -1.17 4.43; C20 -2.46 -0.70 3.34; O21 -1.82 -0.93 2.24; C22 -1.96 0.06 4.41; H23 -2.61 0.15 5.27; C24 -0.71 0.73 4.49; C25 -0.39 1.49 5.76; H26 -0.17 2.53 5.50; H27 0.52 1.07 6.21; H28 -1.21 1.46 6.49; O29 0.20 0.76 3.60; Cu(s) 0.11 -1.36 -0.13; Cu(s) -1.15 0.94 -0.06; Cu(s) 1.41 0.92 0.02; Cu(s) 3.97 -3.60 0.00; Cu(s) 5.34 -1.30 0.06; Cu(s) -2.41 -1.32 0.17"}}, "notes": ["Whatever has over nine atoms other than H is in a wider cell than the rest. Each energy is taken against its own cell's clean slab.", "In RPBE the reactant lies above the free molecule at this structure, so that method's rates here mean little.", "In RPBE the top lies below the reactants or the products, so the barrier is only the rise to the higher of those."], "run_times": ["a search for a fragment's poses with the learned potential PET-MAD (129 atoms): 3,281 s on 16 vCPUs (AMD EPYC).", "a search for a step's saddles with the learned potential PET-MAD (129 atoms): 2,504 s on 16 vCPUs (Intel Xeon).", "rev-vdW-DF2 search for a saddle and its ends in our DFT code, with the learned potential PET-MAD choosing the steps, 2 runs (129 atoms): 2,613 to 3,396 s each on 16 vCPUs (AMD EPYC, Intel Xeon).", "rev-vdW-DF2 relaxation of a slab in our DFT code (100 atoms): 52 s on 16 vCPUs (AMD EPYC).", "rev-vdW-DF2 single point on a slab in our DFT code, with a search for lower electronic states, 3 runs (100 to 129 atoms): 39 to 3,209 s each on 16 vCPUs (AMD EPYC, Intel Xeon).", "r²SCAN+rVV10 single point on a slab in our DFT code, with a search for lower electronic states, 2 runs (100 to 129 atoms): 264 to 414 s each on 16 vCPUs (AMD EPYC).", "optB88-vdW single point on a slab in our DFT code, with a search for lower electronic states, 2 runs (100 to 129 atoms): 194 to 300 s each on 16 vCPUs (Intel Xeon).", "RPBE single point on a slab in our DFT code, with a search for lower electronic states, 2 runs (100 to 129 atoms): 118 to 247 s each on 16 vCPUs (Intel Xeon).", "searches for saddles and their ends with a learned potential, and not DFT (129 atoms): 42 s on one shared H100.", "rev-vdW-DF2 force constants of an adsorbate by finite differences in our DFT code, 5 runs (129 atoms): 1,225 to 2,865 s each on 16 vCPUs (AMD EPYC, Intel Xeon)."]}